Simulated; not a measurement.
{"what": "The passage of one Sn atom through monolayer 1H-TaS₂ with one S vacancy in the upper face.", "series": ["Metals through monolayer 1H-TaS₂ with one S vacancy in the upper face (the metal changes)", "Sn through openings in monolayer 1H-TaS₂ (the opening changes)", "Sn through sheets with one chalcogen vacancy in the upper face (the sheet changes)"], "method": "Plane-wave PAW DFT in our DFT code, with a smooth cutoff about 330 eV, Gaussian smearing of 0.1 eV, a dipole correction and a search for lower electronic states at each minimum and top. Structures, and every value that names no other method, are from rev-vdW-DF2 on a shifted 2×2 k-mesh, at its own lattice constant. The values of r²SCAN+rVV10, RPBE are single points at those structures, and not their own minima or saddles. RPBE has no dispersion. In our tests r²SCAN+rVV10 made cells of this sheet magnetic with no guest, which is probably false and makes that method's values noisy. Each value under energies includes the change that rev-vdW-DF2 gave on a shifted 4×4 k-mesh. The periodic cell is neutral, with one guest, and the sheet free-standing, with no substrate, metal film or field. Energies are static, with no zero-point or thermal terms, and with collinear spin and no spin–orbit coupling.", "search": "The learned potential PET-MAD-S 1.6 proposed the structures: it dropped the atom on up to ten spots of each face (or of one, where they're alike) and put it at 16 random places in the sheet, all within 2.5 Å of the defect's middle, and relaxed 14 ways through, of which 2 had their minima relaxed in DFT. The minima and tops given here were then relaxed in rev-vdW-DF2, with every atom free and the cell fixed, the tops by a climbing elastic band. The atom was also dropped into the widest channel in rev-vdW-DF2 itself. The path is the lowest over all those hops, which may be joined through copies by symmetry. Hops that looked far lower than the highest weren't climbed. No path was tried on which the atom stays behind in place of one of the sheet's, so a lower route may exist. The landings and the path were chosen on the coarser k-mesh. In choosing the deepest minimum, one more within 0.15 eV of the lowest was also compared on the finer one.", "lab_check": "The barriers are unchecked, as we found no measured one for a metal's passage through a known opening. Against related measurements, mostly on supported sheets or bulk crystals, r²SCAN+rVV10 missed two of our marks. Taking a top under the free atom's energy plus 0.3 eV as passable, it gave 4 of 5 reported outcomes (3 of them inferred with DFT's help), but not the only one that was blocked, Au at bilayer silica. For K on graphene it gave a binding 46% (0.46 eV) stronger, and a height just over 7% lower, than those on graphite, against marks of 25% and 7%. It met our marks on 6 bond lengths in graphene's holes (1.2% off on average; 4 are EXAFS fits of N-doped carbon powders) and on adatoms' sites and magnetism (5 of 6 right, but not Co's site).", "known_errors": "The search can miss a lower path or minimum. A second one, with other random starts and twice the effort, moved 5 of 58 random cases' barriers by over 0.1 eV: one down by 0.4 eV (53%), and four up by 8 to 14%. Another learned potential led DFT to a barrier over 0.1 eV lower in 2 of 27 (by 4 to 5%), and to such a deeper minimum in 1 of 28 (by 7% of its binding). Cells about twice as large moved 10 barriers by 0.05 eV on average (1.5% of their mean, but 45% of the smallest), and their binding energies by up to 7%, though the cases that depend most on the k-mesh weren't among them. In 4 cases VASP, on the same structures, differed by up to 0.02 eV in the barrier (at most 8%) and up to 0.13 eV in the binding energy (29% of that one).", "definitions": "A minimum counts if the guest has pulled none of the sheet's atoms from its place and lies within 3.3 Å of the defect's axis, or else only where no other was found. A landing is the lowest such one that an atom dropped from that side relaxed into, which can lie within the sheet, or at which the proposed paths stopped at over 2.1 Å from the middle on that side, if the way from there has the same top. A barrier is the path's top over that landing, so it leaves out the energy to get away again afterwards. The binding energy is the free atom's and the empty sheet's, less that of the deepest minimum that counts, which needn't lie on the path. A height is over the sheet's middle plane, as that lies about the atom. The solid metal is β-Sn.", "empty_sheet": {"cell": "Ta16S31", "unstrained_lattice_constant_A": 3.325, "faces_are_alike": false, "widest_straight_channel_radius_to_the_nuclei_A": 1.9, "cell_moment_muB": {"rev-vdW-DF2": 0.0, "r²SCAN+rVV10": 0.07, "RPBE": 0.0}, "work_function_of_the_upper_face_eV": 5.92, "about": "This is the lowest form that was found from starts near the plain cut. One whose atoms have hopped to other sites could be lower.", "largest_move_as_the_opening_relaxed_A": 0.66}, "free_atom_moment_muB": {"rev-vdW-DF2": 2.0, "r²SCAN+rVV10": 2.0, "RPBE": 2.0}, "energies": {"barrier_from_above_eV": {"rev-vdW-DF2": 4.66, "r²SCAN+rVV10": 4.72, "RPBE": 4.79}, "barrier_from_below_eV": {"rev-vdW-DF2": 4.31, "r²SCAN+rVV10": 4.41, "RPBE": 4.44}, "binding_energy_eV": {"rev-vdW-DF2": 3.44, "r²SCAN+rVV10": 3.31, "RPBE": 2.75}, "top_over_the_free_atom_eV": {"rev-vdW-DF2": 1.22, "r²SCAN+rVV10": 1.41, "RPBE": 2.04}, "deepest_minimum_over_the_solid_metal_eV": {"rev-vdW-DF2": -0.15}, "top_over_the_solid_metal_eV": {"rev-vdW-DF2": 4.51}, "deepest_minimum_over_an_adatom_on_the_perfect_sheet_eV": {"rev-vdW-DF2": 0.44, "r²SCAN+rVV10": 0.23, "RPBE": 0.36}, "top_over_an_adatom_on_the_perfect_sheet_eV": {"rev-vdW-DF2": 5.11, "r²SCAN+rVV10": 4.95, "RPBE": 5.15}}, "agreement": {"barrier_from_above": "The 3 functionals span 0.13 eV (3% of rev-vdW-DF2's value), and agree on the sign.", "binding_energy": "The 3 functionals span 0.69 eV (20% of rev-vdW-DF2's value), and agree on the sign.", "top_over_the_free_atom": "The 3 functionals span 0.82 eV (67% of rev-vdW-DF2's value), and agree on the sign."}, "rates": {"about": "log₁₀ of the passages a second of an atom at the upper landing, by Arrhenius's law with an assumed, and not calculated, attempt frequency of 10¹³ per second. It leaves out getting away on the far side, and the atom's leaving by easier ways.", "at_100_C": {"rev-vdW-DF2": -49.9, "r²SCAN+rVV10": -50.7, "RPBE": -51.7, "spread_in_decades": 1.8}, "at_400_C": {"rev-vdW-DF2": -21.9, "r²SCAN+rVV10": -22.3, "RPBE": -22.9, "spread_in_decades": 1.0}}, "landing_from_above": {"height_A": 2.58, "nearest_neighbours_A": {"S": [2.81, 2.81], "Ta": [3.16, 3.17]}, "guest_hirshfeld_moment_muB": 0.0, "guest_bader_charge_e": 0.53, "largest_move_of_a_sheet_atom_A": 0.67, "cell_moment_muB": {"rev-vdW-DF2": 0.0, "r²SCAN+rVV10": 0.16, "RPBE": 0.0}, "work_function_of_the_upper_face_eV": 5.73}, "landing_from_below": {"height_A": -3.21, "nearest_neighbours_A": {"S": [2.6, 2.6, 2.73], "Ta": [3.18]}, "guest_hirshfeld_moment_muB": 0.0, "guest_bader_charge_e": 0.96, "largest_move_of_a_sheet_atom_A": 0.13, "cell_moment_muB": {"rev-vdW-DF2": 0.0, "r²SCAN+rVV10": 0.05, "RPBE": 0.0}, "work_function_of_the_upper_face_eV": 5.88}, "top_of_the_path": {"height_A": -0.74, "nearest_neighbours_A": {"S": [2.3], "Ta": [2.59, 2.86, 2.87]}, "guest_hirshfeld_moment_muB": 0.0, "guest_bader_charge_e": 0.44, "sheet_bonds_opened": ["S–Ta from 2.38 to 4.88 Å"], "sheet_bonds_made": ["S–Ta from 3.92 to 2.93 Å"], "largest_move_of_a_sheet_atom_A": 1.55, "cell_moment_muB": {"rev-vdW-DF2": 0.0, "r²SCAN+rVV10": 0.06, "RPBE": 0.0}, "work_function_of_the_upper_face_eV": 5.77, "energy_of_bending_the_sheet_alone_eV": 5.63}, "path": {"about": "From above to below, in rev-vdW-DF2, without the finer mesh. Energies count from the landing from above, and the images' include the smearing's entropy.", "steps": [{"minimum_eV": 0.0, "height_A": 2.58, "nearest_neighbours_A": {"S": [2.81, 2.81], "Ta": [3.16, 3.17]}}, {"hop": "climbed", "top_eV": 4.67, "images_height_A": [2.58, 1.87, 1.34, 1.91, 2.57, 1.13, -0.74, -3.24, -3.21], "images_eV": [0.02, 1.8, 3.24, 1.88, 0.02, 3.37, 4.68, 1.42, 0.37], "images_cell_moment_muB": [0, 0, 0, 0, 0, 0, 0, 0, 0], "its_dips_relaxed": [{"minimum_eV": -0.01, "height_A": 2.59, "nearest_neighbours_A": {"S": [2.79, 2.8], "Ta": [3.16, 3.17]}}]}, {"minimum_eV": 0.36, "height_A": -3.21, "nearest_neighbours_A": {"S": [2.6, 2.6, 2.73], "Ta": [3.18]}}], "crosses_this_far_from_the_axis_A": 0.9, "higher_paths_tops_eV": [4.71]}, "structures": {"about": "Cartesian positions in Å, from rev-vdW-DF2, of the guest and of 24 of the sheet's atoms about its way.", "cell": [[13.302, 0.0, 0.0], [-6.651, 11.52, 0.0], [0.0, 0.0, 17.0]], "empty": ["Ta -1.92 1.11 -0.05", "S 0.00 0.00 -0.91", "Ta -3.37 3.79 0.00", "S -1.64 2.89 1.57", "S -1.68 2.93 -1.62", "Ta 0.00 -2.22 -0.06", "S 1.67 -2.86 1.57", "S 1.70 -2.92 -1.63", "Ta 1.93 1.11 -0.06", "S 3.31 -0.02 1.57", "S 3.38 -0.01 -1.63", "Ta 0.00 3.83 -0.02", "S 1.64 2.88 1.57", "S 1.68 2.93 -1.63", "Ta 3.33 -1.92 -0.02", "Ta 3.36 3.80 0.00", "Ta -4.97 1.02 0.00", "S -3.32 -0.02 1.57", "S -3.37 -0.01 -1.62", "S -5.01 2.89 1.59", "Ta -1.61 -4.81 0.00", "Ta -3.32 -1.92 -0.02", "S -1.67 -2.86 1.57", "S -1.70 -2.92 -1.63"], "landing_from_above": ["Sn -0.63 -0.36 2.51", "Ta -1.70 0.95 -0.16", "S 0.03 0.01 -1.58", "Ta -3.31 3.78 0.03", "S -1.60 2.77 1.53", "S -1.66 2.90 -1.62", "Ta -0.03 -1.96 -0.16", "S 1.61 -2.77 1.54", "S 1.69 -2.90 -1.62", "Ta 1.73 0.99 -0.11", "S 3.24 -0.01 1.56", "S 3.36 0.00 -1.61", "Ta 0.01 3.82 -0.03", "S 1.61 2.80 1.55", "S 1.68 2.90 -1.61", "Ta 3.31 -1.90 -0.02", "Ta 3.32 3.79 0.04", "Ta -4.94 0.96 0.03", "S -3.25 -0.03 1.57", "S -3.37 -0.01 -1.62", "S -4.98 2.87 1.61", "Ta -1.63 -4.74 0.03", "Ta -3.32 -1.92 -0.04", "S -1.65 -2.80 1.58", "S -1.70 -2.91 -1.63"], "landing_from_below": ["Sn -1.48 0.85 -3.13", "Ta -1.89 1.09 0.01", "S 0.04 -0.02 -1.03", "Ta -3.35 3.81 -0.01", "S -1.65 2.88 1.58", "S -1.68 2.97 -1.63", "Ta 0.00 -2.20 -0.01", "S 1.68 -2.87 1.59", "S 1.69 -2.90 -1.61", "Ta 1.90 1.09 -0.01", "S 3.33 -0.02 1.59", "S 3.36 -0.01 -1.61", "Ta 0.01 3.84 -0.02", "S 1.64 2.88 1.59", "S 1.67 2.91 -1.62", "Ta 3.32 -1.92 -0.01", "Ta 3.34 3.79 -0.01", "Ta -4.97 1.00 -0.01", "S -3.32 -0.01 1.58", "S -3.41 -0.04 -1.63", "S -5.00 2.89 1.55", "Ta -1.62 -4.79 -0.01", "Ta -3.32 -1.93 -0.02", "S -1.68 -2.86 1.59", "S -1.68 -2.91 -1.62"], "top_of_the_path": ["Sn -0.81 0.46 -0.67", "Ta -2.52 1.46 1.00", "S 0.59 -0.34 -2.30", "Ta -3.45 3.97 0.11", "S -1.61 3.33 2.00", "S -1.77 2.89 -1.26", "Ta 0.14 -2.22 -0.38", "S 1.66 -2.78 1.42", "S 1.87 -3.06 -1.80", "Ta 1.99 0.98 -0.38", "S 3.24 -0.04 1.42", "S 3.58 -0.09 -1.80", "Ta 0.03 3.90 0.11", "S 1.66 2.68 1.46", "S 1.57 2.96 -1.69", "Ta 3.44 -1.98 -0.12", "Ta 3.32 3.78 -0.07", "Ta -5.16 1.00 0.11", "S -3.69 -0.27 1.99", "S -3.39 0.08 -1.26", "S -4.98 2.88 1.75", "Ta -1.61 -4.76 -0.07", "Ta -3.36 -1.97 0.11", "S -1.49 -2.78 1.46", "S -1.78 -2.84 -1.69"]}, "run_times": ["relaxation with rev-vdW-DF2 in our DFT code (3 atoms): 9 s on 8 vCPUs (AMD EPYC).", "starting structures, relaxed by the learned potential PET-MAD-S 1.6 (47 atoms): 53 s on 4 vCPUs (AMD EPYC).", "rev-vdW-DF2 relaxations in our DFT code, with searches for lower electronic states, 25 runs (47 to 48 atoms): 70 to 136 s each on 16 vCPUs (AMD EPYC).", "a search for resting places and paths, by the learned potential PET-MAD-S 1.6 (48 atoms): 581 s on 8 vCPUs (AMD EPYC).", "rev-vdW-DF2 climbing elastic band in our DFT code, with a search for lower electronic states at its top, 3 runs (48 atoms): 335 to 484 s each on 16 vCPUs (AMD EPYC).", "single points in our DFT code, with searches for lower electronic states, by rev-vdW-DF2, r²SCAN+rVV10, RPBE, 6 runs (1 to 48 atoms): 150 to 1,136 s each on 16 vCPUs (AMD EPYC, Intel Xeon 6975P-C).", "single points in our DFT code, with searches for lower electronic states, by rev-vdW-DF2 (47 atoms): 97 s on 16 vCPUs (AMD EPYC).", "rev-vdW-DF2 relaxation of the solid metal in our DFT code (2 atoms): 22 s on 8 vCPUs (AMD EPYC)."]}